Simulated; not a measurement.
{"formula": "K2Ge3Cl8", "space_group": "C2/m", "property": "effective masses", "method": {"name": "r²SCAN+rVV10 without spin–orbit coupling or phonons, as the bare bands' conductivity masses, averaged over each edge's carriers at 300 K", "program": "The DFT code and BoltzTraP2 26.3.1", "known_error": "We have no test on bands as narrow as its holes', whose masses depend strongly on the functional, and whose real carriers often hop as small polarons, while in our tests the electrons' masses of 12 semiconductors were 8% off HSE06's."}, "notes": ["A carrier's mass is the harmonic mean over directions.", "The distance to the next band is the least at one k-point, among the states within 0.1 eV of the edge.", "Coordinates of k are in the reciprocal axes of the conventional cell.", "The remaining notes are on the crystal's structure and ground state.", "The gap of a halide in r²SCAN+rVV10 is typically 25 to 35% too narrow, by our tests."], "values": {"electron_mass_mₑ": 0.72, "electron_masses_by_direction_mₑ": {"along b": 0.43, "at 3° from c": 0.72, "at 3° from the normal to the bc plane": 2.0}, "electron_density_of_states_mass_mₑ": 0.81, "effective_density_of_conduction_states_at_300_K_per_cm3": 1.8e+19, "conduction_bottom_at": "zone-boundary point k = (1, 0, 0)", "distance_to_the_next_conduction_band_eV": 0.82, "hole_mass_mₑ": 4.8, "hole_masses_by_direction_mₑ": {"along b": 2.2, "at 3° from c": 7.4, "at 3° from the normal to the bc plane": 21}, "hole_density_of_states_mass_mₑ": 8.8, "effective_density_of_valence_states_at_300_K_per_cm3": 6.5e+20, "valence_top_at": "near k = (0.94, 0.45, −0.49)", "distance_to_the_next_valence_band_eV": 0.0}, "structure": {"cell": {"a": 14.886, "b": 7.66, "c": 6.876, "beta": 107.78}, "sites": [["K", "4i", 0.262, 0, 0.8218], ["Ge", "2a", 0, 0, 0], ["Ge", "4h", 0, 0.2567, 0.5], ["Cl", "4i", 0.1172, 0, 0.3836], ["Cl", "4i", 0.3957, 0, 0.5557], ["Cl", "8j", 0.1043, 0.2414, 0.8891]], "relaxed_in": "r²SCAN+rVV10", "starting_structure": "a calculated one from the Alexandria database"}, "ground_state": {"method": "r²SCAN+rVV10", "program": "dft", "energy_above_hull_meV_per_atom": 81, "magnetic_order": "none"}, "run_times": {"this_property": ["r²SCAN+rVV10 single point with band energies, 5 runs (13 atoms, 30 k-points): from 10 s (bands at 46 k-points) to 27 s (bands at 320 k-points) on 16 vCPUs (Intel Xeon), summing to 94 s.", "r²SCAN+rVV10 single point with band energies (13 atoms, 30 k-points, bands at 1 k-point): 8 s on 4 vCPUs (Intel Xeon).", "BoltzTraP2, band interpolation and Boltzmann transport (13 atoms, 4 bands, 553 irreducible k-points): 3 s on 4 vCPUs (Intel Xeon).", "Together these used 26 vCPU-minutes."]}}